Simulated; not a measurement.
{"formula": "Mn2IrGe", "space_group": "P4/mmm", "property": "magnetocrystalline anisotropy and orbital moments", "method": {"name": "r²SCAN with spin–orbit coupling, in the projected form, by second variation, summed by tetrahedra, without the spins' canting", "program": "dft", "known_error": "On 20 ferromagnetic metals in our tests, given their measured structures and orders, it had the measured easy direction for 16 and the anisotropy constant within a factor of two for 10, but another order can reverse its sign. r²SCAN has no unique form for spins that can tilt. On 60 random magnets with small cells, in the DFT code but with smearing, older PAW data and coarser k-meshes, the spin–orbit part in its multicollinear form, which we trust less, differed from the projected form's by a median of 21%, and had the other sign for 6."}, "notes": ["In the calculated order, spins are opposed in half of the Mn–Mn pairs at 2.71 Å and in half at 3.83 Å. The real crystal's pattern can be another.", "With so heavy an element, second variation can be a third off a self-consistent result.", "The anisotropy is for 0 K, and includes the dipolar energy. We haven't tested the orbital moments against measurements.", "The remaining notes are on the crystal's structure and ground state.", "r²SCAN can give a metal moments that are too large, or that the real one lacks, and can choose the wrong order.", "r²SCAN's large moments on Mn made several metals' volumes over 5% too large in our tests."], "caution": "The crystal's structure or ground state is in some doubt; see the notes after the results.", "structure": {"cell": {"a": 3.827, "c": 3.843}, "sites": [["Mn", "2e", 0, 0.5, 0.5], ["Ir", "1a", 0, 0, 0], ["Ge", "1c", 0.5, 0.5, 0]], "relaxed_in": "r²SCAN", "starting_structure": "a calculated one from the Alexandria database"}, "values": {"anisotropy_constant_MJ_per_m3": 3.99, "anisotropy_energy_meV_per_magnetic_atom": 0.7, "easy_axis": "c", "direction_is_clear_of_the_k_point_error": true, "orbital_moments_μB": {"spins along c": {"Mn": 0.032, "Ge": 0.006}, "spins along a": {"Mn": 0.048, "Ge": 0.006}}}, "ground_state": {"method": "r²SCAN", "program": "dft", "energy_above_hull_meV_per_atom": 17, "magnetic_order": "antiferromagnetic"}, "notes_on_the_results": {"notes": ["Spin–orbit coupling is added to the collinear state by second variation. In r²SCAN the spin moments within atomic spheres are Mn ±3.69; Ge ±0.06 and 0.00 μB.", "The easy axis is c. Spins at right angles to it, along a, cost 0.70 meV per magnetic atom more, so K = 3.99 MJ/m³, to within about 0.20 from the k-points and how they are summed.", "In meV per magnetic atom, the energy along a less that along c is made of +0.73 from spin–orbit coupling in second variation with smearing, −0.07 from removing the smearing and +0.04 from the dipolar fields between the atoms (without a sample's shape). Half the change in each element's spin–orbit energy is Mn −0.17, Ir +0.88, Ge −0.06. That splits what two elements cause together equally between them, and would add up to the first part if second order were exact.", "Orbital moments are means over a site's atoms, projected on orthogonalised (Löwdin) atomic orbitals, in second variation, and positive where parallel to the atom's spin.", "The dipolar part is summed over the spin density of the run without spin–orbit coupling. It leaves out each atom's field on itself, taking an atom to be all the points that lie nearest to it.", "In its projected form, r²SCAN sees the spin density only along the direction that is being tested, so a tilt of the spins away from that direction has no exchange field. Symmetry lets the spins cant when they lie along some of these directions. The projected form leaves out the energy of that canting, which can exceed the whole anisotropy, and reverse its sign.", "The finest k-mesh has 6,750 points. The directions' energies are summed on it by tetrahedra, which have no smearing but converge more slowly with the k-mesh. The density, the spin and orbital moments and the elements' shares have a Gaussian smearing of 0.1 eV. The PAW data and the cutoff, of 627 eV, are the defaults of the DFT code.", "The remaining notes are on the crystal's structure and ground state.", "In its magnetic order, a distortion shifts atoms by up to 0.02 Å, which is averaged out in the structure that is given."]}, "run_times": {"this_property": ["r²SCAN single point (16 atoms, 250 k-points, spin-polarised): 32 s on 8 vCPUs (Intel Xeon).", "NumPy and SciPy, dipolar sum over the spin density: 8 s on 8 vCPUs (Intel Xeon).", "r²SCAN single point with force-theorem magnetic anisotropy, continued from the converged state, 2 runs (16 atoms, 250 k-points, spin-polarised): 5.7 min (2,000-point k-mesh for the non-self-consistent bands) and 12 min (6,750-point k-mesh for the non-self-consistent bands) on 8 vCPUs (Intel Xeon).", "Together these used 2.4 vCPU-hours."]}}